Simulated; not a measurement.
{"formula": "SrBiIn2O6", "space_group": "R3", "property": "effective masses", "method": {"name": "r²SCAN without spin–orbit coupling or phonons, as the bare bands' conductivity masses, averaged over each edge's carriers at 300 K", "program": "The DFT code and BoltzTraP2 26.3.1"}, "notes": ["A carrier's mass is the harmonic mean over directions.", "The distance to the next band is the least at one k-point, among the states within 0.1 eV of the edge.", "The masses are averaged over magnetic domains.", "The moments are held in their order, which a real crystal may have lost at 300 K. Another order, even of nearly the same energy, can halve or double a heavy mass.", "The remaining notes are on the crystal's structure and ground state.", "The gap of an oxide of Zn, Cd, In or tetravalent Sn in r²SCAN is often half the real one.", "r²SCAN can choose the wrong magnetic order, or give one to a crystal that really has none."], "caution": "Some of these results are doubtful; see the notes after them.", "values": {"electron_mass_mₑ": 3.0, "electron_masses_by_direction_mₑ": {"in the ab plane": 2.9, "along c": 3.4}, "electron_density_of_states_mass_mₑ": 3.8, "effective_density_of_conduction_states_at_300_K_per_cm3": 1.9e+20, "distance_to_the_next_conduction_band_of_its_spin_eV": 3.02, "hole_mass_mₑ": 7.5, "hole_masses_by_direction_mₑ": {"in the ab plane": 7.8, "along c": 7.0}, "hole_density_of_states_mass_mₑ": 11, "effective_density_of_valence_states_at_300_K_per_cm3": 9.6e+20, "distance_to_the_next_valence_band_of_its_spin_eV": 0.95}, "structure": {"cell": {"a": 5.788, "c": 14.761}, "sites": [["Sr", "3a", 0, 0, 0], ["Bi", "3a", 0, 0, 0.4784], ["In", "3a", 0, 0, 0.2648], ["In", "3a", 0, 0, 0.7698], ["O", "9b", 0.014, 0.382, 0.5294], ["O", "9b", 0.0331, 0.605, 0.0382]], "relaxed_in": "r²SCAN", "starting_structure": "a calculated one from the Alexandria database"}, "ground_state": {"method": "r²SCAN", "program": "dft", "energy_above_hull_meV_per_atom": 75, "magnetic_order": "antiferromagnetic"}, "notes_on_the_results": {"notes": ["The gap of these bands, 0.38 eV, is well under HSE06's, 0.95, so their edges may be other states than the real ones, or have other shapes.", "The magnetic cell is twice as large as the crystal's primitive cell. That folds the bands, so the next band can be the same one, brought from another wavevector.", "The remaining notes are on the crystal's structure and ground state.", "By the formula's charges, its Bi has a partly filled s shell, so in the real crystal those ions may split into two valences, and have no moments. In our tests the lowest forms of BaBiO₃, SrBiO₃ and BiO₂ had two Bi sites and no moments."], "on_the_method": {"known_error": "We have no test on magnets or on bands as narrow as its electrons' and holes', whose masses depend strongly on the functional, and whose real carriers often hop as small polarons."}}, "run_times": {"this_property": ["r²SCAN single point with band energies, 6 runs (20 atoms, 392 k-points, spin-polarised): from 70 s (bands at 1 k-point) to 3.9 min (bands at 320 k-points) on 16 vCPUs (AMD EPYC), summing to 15 min.", "BoltzTraP2, band interpolation and Boltzmann transport (20 atoms, 4 bands, 629 irreducible k-points): 5 s on 4 vCPUs (AMD EPYC).", "Together these used 4.0 vCPU-hours."]}}